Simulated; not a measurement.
{"formula": "C4H6CoO6", "space_group": "P2_1/c", "property": "lattice thermal conductivity", "of": {"temperature_K": 600}, "method": {"name": "the phonons' Boltzmann equation with three-phonon, four-phonon and isotope scattering but none by spins, and wave-like tunnelling between branches, on forces from r²SCAN+U+rVV10", "program": "The DFT code, phono3py 4.13 and FourPhonon 1.3, with our own scripts for the force constants", "known_error": "In our tests near 300 K, some in PBEsol, crystals that were too anharmonic for this method or had imaginary modes came out at 0.3 to 4 times the measured value."}, "notes": ["The forces are those of the antiferromagnetic state that was calculated, at 0 K. Heat that the spins carry is left out, and so is their scattering of phonons. That scattering would lower the lattice's part, above all where the spins are disordered. In our test at 300 K, MnF₂, MnO and MnTe, and NiO and Fe₂O₃ with a U, came out at 0.7 to 1.4 times their measured conductivities, but Cr₂O₃ at 3.4 times.", "An element's sites are numbered in the order in which the structure lists them.", "Wavevectors q are in the reciprocal axes of the conventional cell.", "The remaining notes are on the crystal's structure and ground state.", "In our tests on oxides, the gap in r²SCAN with a U missed measured ones by 0.5 eV on average, and was about as often too wide as too narrow.", "r²SCAN+U+rVV10 can choose the wrong magnetic order, or give one to a crystal that really has none."], "caution": "Some of these results are doubtful; see the notes after them.", "values": {"conductivity_W_per_m_K": null}, "structure": {"cell": {"a": 5.045, "b": 6.822, "c": 9.13, "beta": 109.6}, "sites": [["Co", "2a", 0, 0, 0], ["H", "4e", 0.2199, -0.0061, 0.4122], ["H", "4e", 0.3447, 0.1882, 0.3231], ["H", "4e", 0.473, 0.2032, 0.0675], ["C", "4e", 0.0966, 0.6957, 0.2144], ["C", "4e", 0.203, 0.1512, 0.3871], ["O", "4e", 0.1959, 0.6125, 0.3453], ["O", "4e", 0.2386, 0.6855, 0.6655], ["O", "4e", 0.2709, 0.2401, 0.0282]], "relaxed_in": "r²SCAN+U+rVV10 (U = 2.3 eV on Co)", "starting_structure": "a measured one from the Crystallography Open Database"}, "ground_state": {"method": "r²SCAN+U+rVV10", "program": "dft", "energy_above_hull_meV_per_atom": 152, "magnetic_order": "antiferromagnetic"}, "notes_on_the_results": {"notes": ["Those differ slightly, which adds to the error of any difference between the runs, and can by itself fail a check.", "The conductivity isn't settled, since the calculation gives its phonons a mean width of 45.5% of their frequencies, counting none as over 100%, which is too wide for the method, whose limit is 8%. That width may be the method's error, since the crystal has stiff bonds, with phonons up to 3300 cm⁻¹, and where such bonds swing, as in a molecular ion, this method can overstate four-phonon scattering. Without four-phonon scattering, whose calculated rates are unsure once they are so high, the mean width would be 4.1%. The fitted force constants give no imaginary phonon.", "Much of the heat would pass by tunnelling between modes, which this method overestimates in a crystal of weakly bound layers, chains or molecules. The solution itself came to 2.48 W/(m K), as a mean over directions. That and the figures below may be far off, and count as no values. In our tests, crystals that were too anharmonic mostly came out at 0.4 to 0.9 times their measured conductivities, but CuI at 4 times. The force constants were fitted to the forces in 70 randomly displaced supercells, with Born charges found by perturbation theory with PBEsol+U, on the crystal as relaxed in that, with a U of 3.32 eV on Co.", "By direction, the solution came to 2.39 W/(m K) along a, 2.98 along b and 2.44 along c, and its principal values are 1.64, 2.80 and 2.98. The lowest lies 34° from the normal to b and c. The lowest isn't settled, since much of it is tunnelling between modes, which this method overestimates across weakly bound layers or chains.", "The heat capacity is 3.16 MJ/(m³ K). In displacements as large as classical thermal motion's, the cubic forces are 19% of the harmonic ones. The strongest bonds set that figure, which says little of a loosely held atom. Over all the modes, most of which carry little heat, the phonons' widths are on average 45.5% of their frequencies, and would be 4.1% without four-phonon scattering. Four-phonon collisions make 55% of the scattering of those that carry the heat.", "Half of the heat is carried by phonons below 48 cm⁻¹, and nine tenths below 534, in a spectrum that reaches 3300 and whose widest gap runs from 1654 to 3026. Half is carried by free paths of over 2.5 nm, in modes that hold 0.50% of the heat capacity. Half is carried by phonons that are faster than 2.9 km/s, and half by those that live longer than 0.93 ps. These medians follow whichever modes still carry the heat, so more scattering can raise them.", "By frequency, in steps of 100 cm⁻¹ from zero, the shares of the heat are 80, 3, 1, 2, 2, 4, 0 and 4%, with 3% above 800. By branch, counted from the lowest at each wavevector, the first 6 carry 25, 31, 21, 3, 1 and 0%, and the other 96 together 19%.", "These are the 8 modes with the largest shares of the heat on this mesh of 175 wavevectors, each with its number of equivalent wavevectors, its frequency, speed and lifetime, and their joint share: branch 2 at q = (0, 1/5, 1/5), ×4, 36 cm⁻¹, 3.7 km/s, 2.7 ps, 8.8%; branch 3 at q = (0, 0, 1/5), ×2, 40 cm⁻¹, 4.9 km/s, 1.9 ps, 5.0%; branch 1 at q = (0, 0, 1/5), ×2, 23 cm⁻¹, 3.1 km/s, 4.5 ps, 4.5%; branch 3 at q = (0, 1/5, 1/5), ×4, 58 cm⁻¹, 3.9 km/s, 1.2 ps, 4.4%; branch 3 at q = (0, 1/5, 0), ×2, 39 cm⁻¹, 3.8 km/s, 1.5 ps, 3.2%; branch 1 at q = (0, 1/5, 0), ×2, 19 cm⁻¹, 1.9 km/s, 5.4 ps, 2.9%; branch 1 at q = (0, 1/5, 1/5), ×4, 20 cm⁻¹, 1.8 km/s, 2.9 ps, 2.2%; branch 2 at q = (0, 1/5, 2/5), ×4, 60 cm⁻¹, 2.9 km/s, 1.3 ps, 2.1%. The modes nearest Γ also stand for the longer waves that the mesh misses, so their shares, and those of the lowest frequencies, depend on the mesh. The four-phonon rates are sampled at random, so the lifetime and share of a mode that is scattered mostly that way can be far off.", "It would be 28% higher without four-phonon scattering, the same with one isotope of each element, and the same by relaxation times. Tunnelling between modes gives 91% of it, or 2.3 W/(m K), which is left out of the shares of the heat above. In grains of 100 nm, whose walls scatter every phonon, it is 2.47 W/(m K), or 100% as much. That includes 2.3 W/(m K) of tunnelling, which was calculated again with the walls' scattering added to the modes' widths. Of the heat in those grains, tunnelling aside, half is carried below 50 cm⁻¹ and nine tenths below 535, and the lowest three branches carry 76%. Tunnelling isn't calculated again for the mean values without four-phonon scattering and with one isotope of each element, but is held at 2.3 W/(m K).", "By the fitted force constants, the lowest optical mode at Γ is 88 cm⁻¹, moving the atoms mostly along a, with 51% of its kinetic energy on Co and 38% on O (20% on O3 and 10% on O1); and the lowest mode of the waves that double the cell, at q = (0, 1/2, 1/2), is 43 cm⁻¹, with 46% of its kinetic energy on O (17% on O2 and 16% on O3), 36% on Co and 16% on C. A mode can be low because its atoms are heavy, so these shares needn't show which atom is held most loosely.", "At 600 K its phonons are strongly damped. Heat then also shifts their frequencies, which is left out, and can change the value by a third or more. The widths and the four-phonon share may be too high, and the conductivity too low, since the crystal has stiff bonds, with phonons up to 3300 cm⁻¹, and where such bonds swing, as in a molecular ion, this method can overstate four-phonon scattering. Hydrogen's zero-point motion is large, and its effect on the force constants is left out. In our test, r²SCAN gave LiH 1.5 times its measured conductivity, and NaH 3 times a pressed pellet's.", "A separate calculation of its harmonic spectrum, by frozen waves, found no imaginary mode at its own wavevectors.", "The remaining notes are on the crystal's structure and ground state.", "The crystal's relaxation moved far from the starting structure.", "Its volume ends 13% smaller and its cell's b ends 13% shorter than in the measured structure from which it began. The calculation leaves out thermal and zero-point expansion."]}, "run_times": {"this_property": ["Drawing of randomly displaced supercells: 4 s on 4 vCPUs (AMD EPYC).", "r²SCAN+U+rVV10 single point, 62 runs (spin-polarised): from 18 s (102 atoms, 4 k-points) to 5.8 min (170 atoms, 6 k-points) on 16 vCPUs (AMD EPYC), summing to 2.2 h.", "r²SCAN+U+rVV10 single point, 7 runs (spin-polarised): from 13 min (102 atoms, 4 k-points) to 33 min (136 atoms, 4 k-points) on 16 vCPUs (AMD EPYC), summing to 2.8 h.", "r²SCAN+U+rVV10 single point, 5 runs (spin-polarised): from 17 min to 32 min (both of those: 170 atoms, 4 k-points) on 32 vCPUs (AMD EPYC), summing to 2.1 h.", "r²SCAN+U+rVV10 single point, with its SCF unconverged, 5 runs (spin-polarised): from 12 min (136 atoms, 2×2×2 k-mesh) to 17 min (170 atoms, 4 k-points) on 16 vCPUs (AMD EPYC), summing to 73 min.", "PBEsol+U single point, 2 runs (34 atoms, 36 k-points, spin-polarised): 9 to 12 s each on 16 vCPUs (AMD EPYC).", "PBEsol+U search for the lowest filling of the orbitals (34 atoms, 12 k-points, spin-polarised, light settings): 51 s on 4 vCPUs (AMD EPYC).", "PBEsol+U relaxation, 3 runs (34 atoms, spin-polarised): from 11 s (24 k-points, 2 steps) to 46 s (36 k-points, 15 steps) on 16 vCPUs (AMD EPYC), summing to 89 s.", "PBEsol+U single point with band energies, 2 runs (34 atoms, 126 k-points, spin-polarised): 24 s (bands at 31 k-points) and 46 s (bands at 115 k-points) on 16 vCPUs (AMD EPYC).", "PBEsol+U DFPT permittivity and Born charges with their ground state (34 atoms, 24 k-points, further k-points of its own for the field's response, spin-polarised): 2.4 min on 16 vCPUs (AMD EPYC).", "phono3py and FourPhonon, phonon Boltzmann transport with three-phonon scattering and randomly sampled four-phonon processes, after a fit of force constants to given forces (34 atoms, 175 three-phonon q-points): 9.8 min on 16 vCPUs (Intel Xeon).", "Together these used 169 vCPU-hours."]}}